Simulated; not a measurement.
{"formula": "Rb2PdBr6", "space_group": "Fm-3m", "property": "Seebeck coefficient against doping and temperature", "of": {"carriers": "electrons"}, "method": {"name": "Boltzmann equation at a constant relaxation time, on r²SCAN's bands with spin–orbit coupling and without rVV10", "program": "The DFT code and BoltzTraP2 26.3.1", "known_error": "In our tests on 18 doped crystals with gaps under 1 eV in r²SCAN, it missed 76 measured coefficients by 24 μV/K in the median, and nine in ten by under 100."}, "notes": ["BoltzTraP2 interpolated the bands from 61 k-points that symmetry leaves distinct, and misses further points near the edges by about 1 meV.", "The undoped values hang on the gap, and the coefficient above all on the assumption that electrons and holes have the same relaxation time. At 300 K they hold only for a perfect crystal, since a real one's defects can outnumber so few carriers. At 300 K the coefficient can be tens of μV/K off, since the sums count no state over 18 kT from the Fermi level.", "Each mass is that of one parabolic band with as many electrons and the same conductivity or Seebeck coefficient. Those are of the electrons alone, and count the undoped crystal's own among them.", "While one sign of carrier conducts, the coefficient depends on how the relaxation time changes with energy, and not on its length. The second set of values has scattering in proportion to the density of states, which in doped crystals missed measurements by more, nearly always falling short, and sometimes had the wrong sign.", "The highest power factor is sought among the dopings of 10¹⁷ to 10²¹ per cm³ that give the coefficient the carriers' own sign, and leave the Fermi level within 0.5 eV of the gap.", "Doping only moves the Fermi level in the static crystal's bands, which is crude at 10²¹ per cm³. Phonon drag and polarons are left out, and whether the crystal can be so doped or so heated isn't calculated."], "caution": "Some of these results are doubtful; see the notes after them.", "structure": {"cell": {"a": 10.308}, "sites": [["Rb", "8c", 0.25, 0.25, 0.25], ["Pd", "4a", 0, 0, 0], ["Br", "24e", 0.241, 0, 0]], "relaxed_in": "r²SCAN+rVV10", "starting_structure": "a calculated one from the Materials Project"}, "values": {"net_doping_per_cm3": [1e+18, 1e+19, 1e+20, 1e+21], "seebeck_coefficient_microvolt_per_K": {"300 K": [-484, -289, -118, -30], "600 K": [-390, -375, -193, -58], "900 K": [-194, -268, -237, -80]}, "seebeck_coefficient_with_scattering_by_density_of_states_microvolt_per_K": {"300 K": [-429, -236, -77, 2], "600 K": [-452, -320, -137, -10], "900 K": [-316, -305, -179, -28]}, "conductivity_over_relaxation_time_1e18_per_ohm_m_s": {"300 K": [0.059, 0.59, 5.5, 38], "600 K": [0.097, 0.54, 5.1, 36], "900 K": [0.71, 0.91, 4.6, 33]}, "undoped_seebeck_coefficient_microvolt_per_K": {"300 K": -486, "600 K": -253, "900 K": -182}, "undoped_seebeck_coefficient_with_scattering_by_density_of_states_microvolt_per_K": {"300 K": -833, "600 K": -454, "900 K": -316}, "undoped_conductivity_over_relaxation_time_1e18_per_ohm_m_s": {"300 K": 0.00015, "600 K": 0.071, "900 K": 0.69}, "undoped_carriers_of_each_sign_per_cm3": {"300 K": 1900000000000000.0, "600 K": 1e+18, "900 K": 1.1e+19}, "fermi_level_above_the_conduction_band_bottom_eV": {"300 K": [-0.08, -0.02, 0.07, 0.31], "600 K": [-0.19, -0.1, 0.04, 0.29], "900 K": [-0.19, -0.16, -0.01, 0.27]}, "conductivity_mass_in_electron_masses": {"300 K": [0.48, 0.48, 0.51, 0.74], "600 K": [0.53, 0.53, 0.56, 0.79], "900 K": [0.6, 0.61, 0.63, 0.86]}, "seebeck_mass_in_electron_masses": {"300 K": [0.93, 0.93, 0.95, 1.0], "600 K": [0.96, 0.96, 0.97, 0.97], "900 K": [0.97, 0.98, 0.98, 0.93]}, "highest_power_factor_over_relaxation_time_1e10_W_per_m_K2_s": {"300 K": 7.8, "600 K": 20, "900 K": 31}, "doping_at_that_power_factor_per_cm3": {"300 K": 8e+19, "600 K": 2e+20, "900 K": 3e+20}, "seebeck_coefficient_at_that_power_factor_microvolt_per_K": {"300 K": -135, "600 K": -147, "900 K": -159}, "gap_of_these_bands_eV": 0.52}, "ground_state": {"method": "r²SCAN+rVV10", "program": "dft", "energy_above_hull_meV_per_atom": 0, "magnetic_order": "none"}, "notes_on_the_results": {"notes": ["The undoped crystal's own electrons and holes change the coefficient by 10 μV/K or more up to 10¹⁸ per cm³ at 600 K and up to 10¹⁹ at 900 K, and the second set's often at heavier doping and lower temperature too. Those values hang on the gap, and on giving electrons and holes the same relaxation time. r²SCAN usually makes a gap too narrow. HSE06 gives these bands a gap of 1.22 eV.", "The bands have a gap of 0.52 eV, against a gap of 0.59 eV without spin–orbit coupling.", "Within 0.3 eV of their bottom, the conduction bands have minima at X (3 valleys). Valleys with a barrier of under 15 meV between them count as one.", "The remaining notes are on the crystal's structure and ground state.", "In our tests on compounds of Rh, Ir, Pd, Pt or Au with oxygen or a halogen, so narrow a gap in r²SCAN+rVV10 was typically 45 to 65% narrower than HSE06's, which may itself be too wide."]}, "run_times": {"this_property": ["r²SCAN single point, 2 runs (9 atoms): 6 s (4×4×4 k-mesh) and 6 s (5×5×5 k-mesh) on 4 vCPUs (AMD EPYC).", "r²SCAN single point with band energies, 2 runs (9 atoms, 5×5×5 k-mesh): 7 s (bands at 6 k-points) and 11 s (bands at 33 k-points) on 4 vCPUs (AMD EPYC).", "r²SCAN+SOC single point with band energies, 3 runs (9 atoms, 4×4×4 k-mesh): from 8 s (bands at 10 k-points) to 18 s (bands at 57 k-points) on 16 vCPUs (AMD EPYC), summing to 37 s.", "BoltzTraP2, band interpolation and Boltzmann transport (9 atoms, 11 bands, 61 irreducible k-points): 4 s on 4 vCPUs (AMD EPYC).", "BoltzTraP2, band interpolation and search for valleys (9 atoms, 11 bands, 61 irreducible k-points): 3 s on 4 vCPUs (AMD EPYC).", "Together these used 12 vCPU-minutes."]}}